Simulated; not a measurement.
{"formula": "KCoF3", "space_group": "Pm-3m", "property": "the elastic constants, and the bulk, shear and Young's moduli", "method": {"name": "small strains, starting from the crystal as relaxed in revTPSS", "program": "VASP 6.6.1", "run_in": "revTPSS", "as_run": ["VASP strained the relaxed crystal, in revTPSS."], "in_general": "The cell is strained slightly along each independent direction, its atoms are relaxed, and the elastic constants are read from the stresses, in the ground state's own method and magnetic order. The moduli are Hill's means for a dense polycrystal at 0 K. They say how a perfect crystal gives at first, and nothing of when it yields or breaks. Our DFT code, VASP or ABINIT gives the forces and stresses, and our own scripts fit the constants to them. Outside our DFT code they also relax the atoms, and they correct VASP's stress for its cutoff."}, "notes": ["VASP strained the relaxed crystal, in revTPSS."], "caution": "Some of these results are doubtful; see the notes after them.", "values": {"bulk_modulus_in_GPa": null, "shear_modulus_in_GPa": null, "Young's_modulus_in_GPa": null}, "structure": {"cell": {"a": 4.077}, "sites": [["K", "1a", 0, 0, 0], ["Co", "1b", 0.5, 0.5, 0.5], ["F", "3c", 0, 0.5, 0.5]], "relaxed_in": "revTPSS", "starting_structure": "a measured one from the Crystallography Open Database"}, "notes_on_the_results": {"notes": ["Stiffness: no reliable result. The energy jumps in a strained cell, as it does where the electrons end in another state, so the stresses give no reliable elastic constants.", "A linear fit to the stresses all the same gives, in GPa, C₁₁ = 83.3, C₁₂ = 27.1, C₄₄ = 40.8 (atoms relaxed under strains of about 1%, averaged over magnetic domains). By those the crystal would be mechanically unstable. These numbers may be far off, and don't count as results."]}, "run_times": {"this_calculation": ["The learned potential PET-OMat, finite-difference Hessian to precondition DFT's relaxation, 5 runs (10 atoms): 1 s each on 4 vCPUs (Intel Xeon), summing to 5 s.", "VASP, revTPSS relaxation in a fixed cell for the elastic constants, 3 runs (10 atoms, 350 k-points, spin-polarised, 1 step): 8.6 to 29 min each on 32 vCPUs, summing to 61 min.", "VASP, revTPSS relaxation in a fixed cell for the elastic constants, 5 runs (10 atoms, 350 k-points, spin-polarised, 1 step): 7.9 to 35 min each on 16 vCPUs, summing to 1.7 h.", "Together these used 59 vCPU-hours."]}}